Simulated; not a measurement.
{"formula": "BaSrMgSi2O7", "space_group": "P2_1", "property": "point defect", "of": {"defect": "Al on Si's site", "site": ["Si", "2a", 0.4562, 0.1952, 0.8767]}, "method": {"name": "r²SCAN supercell at one k-point, searched from several starting structures in PBEsol, relaxed in VASP, given its energies by single points in our DFT code, corrected for its size, and set against HSE06's band edges", "program": "VASP 6.6.1 for the supercells' structures, with our DFT code for their energies, our DFT code for the band edges and the permittivity, and pydefect 0.10.1 for the correction", "known_error": "Twenty-four acceptors' levels were 0.26 eV from measured ones on average, and mostly too deep, and localised holes were up to 0.8 eV too deep; formation energies were 0.5 eV off for Schottky and Frenkel pairs, nearly all in halides, and a like calculation of neutral oxygen vacancies was 0.8 eV off. All those tests but the oxygen vacancies' had VASP's energies for the supercells, and not our DFT code's. The cells weren't relaxed again in our DFT code, which would usually change the energies only slightly. A capture's relaxation and emission peak are more sensitive to that."}, "notes": ["The remaining notes are on the crystal's structure and ground state.", "The gap in r²SCAN is typically 20 to 30% too narrow, by our tests."], "caution": "Some of these results are doubtful; see the notes after them.", "structure": {"cell": {"a": 5.275, "b": 8.122, "c": 8.126, "beta": 90.91}, "sites": [["Ba", "2a", 0.0131, 0, 0.0881], ["Sr", "2a", 0.0042, 0.6662, 0.4162], ["Mg", "2a", 0.4979, 0.8335, 0.747], ["Si", "2a", 0.4446, 0.4708, 0.6016], ["Si", "2a", 0.4562, 0.1952, 0.8767], ["O", "2a", 0.2397, 0.6911, 0.1273], ["O", "2a", 0.2513, 0.9727, 0.4045], ["O", "2a", 0.2953, 0.4111, 0.4347], ["O", "2a", 0.3109, 0.0274, 0.8189], ["O", "2a", 0.3122, 0.642, 0.6613], ["O", "2a", 0.3357, 0.2551, 0.0503], ["O", "2a", 0.3492, 0.3333, 0.7404]], "relaxed_in": "r²SCAN", "starting_structure": "a calculated one from the Materials Project"}, "values": {"host_band_gap_eV": 6.3, "stable_charges": null, "transition_levels": [{"charges": "+2/+1", "above_valence_band_eV": null, "below_conduction_band_eV": null}, {"charges": "+1/0", "above_valence_band_eV": null, "below_conduction_band_eV": null}, {"charges": "0/-1", "above_valence_band_eV": 1.98, "below_conduction_band_eV": 4.32, "kind": "hole localised at the defect"}], "formation_energy_with_fermi_level_at_valence_band_top_eV": {"+2": null, "+1": null, "0": 1.9, "-1": 3.88}, "formation_energy_with_fermi_level_in_mid_gap_eV": 0.73, "growth_for_these_energies": {"favours_the_defect": "most", "chemical_potentials_from_elements_at_0_K_eV": {"Al": -6.73, "Si": -7.33}, "in_equilibrium_with": ["O₂ gas at 1000 K and 1 bar", "solid Ba₂MgSi₂O₇ from the Materials Project", "solid Sr₂MgSi₂O₇ from the Materials Project", "solid Mg₂SiO₄ from the Materials Project", "solid BaAl₂Si₂O₈ from the Materials Project", "solid BaSr₂MgSi₂O₈ from the Materials Project"]}, "unpaired_electrons": {"+2": null, "+1": 0, "0": 1, "-1": 0}, "capture_of_a_carrier": {"charge_before": 0, "captures": "electron", "zero_phonon_line_eV": 4.32, "relaxation_energy_eV": 1.34, "mean_phonon_energy_meV": 59, "huang_rhys_factor": 22.6, "classical_barrier_to_nonradiative_capture_eV": 1.67, "emission_peak_if_radiative_eV": 2.98, "emission_width_at_300_K_eV": 0.73}}, "ground_state": {"method": "r²SCAN", "program": "our DFT code", "energy_above_hull_meV_per_atom": 1, "magnetic_order": "none"}, "notes_on_the_results": {"notes": ["Charges from +3 to −1 were calculated, in a supercell of 48 atoms whose images lie 9.6 Å apart. There, at one mean-value k-point, away from Γ, VASP relaxed 19 defect structures with PBEsol, and then, with r²SCAN, the best at each charge that the defect held. A relaxation stops, often at its first step in the second functional, once it is predicted to gain under 4 meV more in the first or 8 meV in the second, and that gain is counted. One that runs out of steps may have up to 50 meV left. The size correction (after Kumagai and Oba) uses a static permittivity of 7.1 to 8.4 by axis. Of two sites it is on the one that is lowest at a charge of −1, by 0.02 eV in PBEsol. Its other charges were started only there, and on another site its levels may differ.", "Aligned by the mean electrostatic potential, HSE06's valence-band top lies 0.81 eV below r²SCAN's, and its conduction-band bottom 0.27 eV above r²SCAN's, whose gap is 5.22 eV with the supercell's settings. Unless it is said below, a deep level stays put while those edges move, so its depth changes by that edge's shift.", "The formation energies and levels are from single points in our DFT code with r²SCAN, at the same k-point, on the structures that VASP relaxed: the perfect cell's and the defect's at charges of +3, +2, +1, 0 and −1, and also as the trapped hole distorts it. The elements' energies are our DFT code's too, as the chemical potentials are. The structures, the spins, the orbitals that decide which states count and the relaxation that follows a capture are VASP's. So are r²SCAN's own gap and band edges above, and the energy by which the perfect crystal traps a carrier, which therefore compares only roughly with the energies here.", "At the level (0/−1) the hole is localised on a single O (one with 1 Al, 1 Ba, 1 Mg and 1 Sr neighbours). Its energy is taken from the orbital that it empties, in the distorted cell with that orbital filled, since r²SCAN would spread it out, and moves with the valence-band top from r²SCAN to HSE06.", "At a charge of −1, it has 4 O at 1.73 to 1.77 Å, where Si had 4 O at 1.61 to 1.67 Å. At a charge of +2, with one unpaired electron and 90% of the atoms' spin on two O, it has 4 O at 1.69 to 1.89 Å, where Si had 4 O at 1.61 to 1.67 Å (of which 1 O is now 2.50 Å away), and lies 1.1 Å off the site, and 2 O atoms have moved 0.8 to 0.9 Å off their sites, and two O have formed a bond of 1.36 Å. At a charge of 0 the defect has the localised hole. 83% of its orbital is on one O. The O's bond to Al, of 1.75 Å, lengthens by 0.08 Å, its bond to Mg, of 1.91 Å, lengthens by 0.07 Å, its bond to Sr, of 2.61 Å, lengthens by 0.33 Å, and its bond to Ba, of 2.64 Å, lengthens by 0.21 Å.", "At a charge of +1 it or the atoms near it can rearrange, but the best such structure that was found misses being stable by 0.34 eV where it comes nearest: it has 4 O at 1.68 to 1.81 Å, where Si had 4 O at 1.61 to 1.67 Å, and lies 0.3 Å off the site, and one O atom has moved 1.0 Å off its site, and two O have formed a bond of 1.55 Å.", "These energies put the crystal 1 meV per atom above its competing phases of other formulas, which is within the functional's error, so it is taken as level with them, which narrows the chemical potentials' range or fixes them.", "At a charge of 0 the defect can capture an electron from the conduction-band bottom, which frees 4.32 eV. The atoms then move, by 3.4 amu^½ Å in mass-weighted distance, and give 1.34 eV to phonons, so the emission peaks at 2.98 eV. Of that relaxation, 0.52 eV is the correction for the cell's size, mostly for the ions' polarisation beyond it. The motion and its forces are only those within the cell. By the forces that set off that motion, the phonons' mean energy is 59 meV, and so the Huang–Rhys factor is 23. That makes the band 0.66 eV wide at half its height in the cold, and 0.73 eV at 300 K. The two states' parabolas cross 1.7 eV up, which is the classical barrier to capture without light. Any error in HSE06's gap passes into these energies. Stiff modes rule the phonons' mean energy, so the Huang–Rhys factor is a lower bound. In our tests in GaN, this method's emission peaks were 0.15 to 0.9 eV too low.", "The closed shell at a charge of +1 came out unstable beside a stable open one, from whose structure it wasn't started. So a lower form or spin of it may have been missed, and its energy and levels aren't settled. By this method a hole also traps itself in the perfect crystal, by 0.84 eV, so no more than the rest of its depth binds it to the defect.", "These numbers aren't settled, and are only for information. With the Fermi level at the valence-band top, the formation energy came out at 1.91 eV at a charge of +1.", "O₂ is taken as no richer than at 1000 K and 1 bar, and all else is at 0 K. With the Fermi level less than 2.42 eV below the conduction-band bottom its energy is below zero, so it would form until it had pushed the Fermi level back.", "Only the nearest neighbours are listed, so longer bonds may be left out. HSE06 often makes so wide a gap too narrow, by a few tenths of an eV or, in the widest, by over 2 eV, so levels may lie further from one edge or both than is given, and one just inside the true gap may be missed. The edges' error also passes into the formation energies of charged states, and of those with a shallow or localised carrier.", "With two or more holes, this defect may have a lower structure than the search found, since two O atoms can then bond, and not every pair was tried. So the values that this is likeliest to change aren't given, and the others are for the structures that were found."]}, "run_times": {"this_property": ["Our DFT code, r²SCAN single point (24 atoms, 24 k-points): 21 s on 4 vCPUs (Intel Xeon).", "Our DFT code, HSE06 single point (24 atoms, 16 k-points): 82 s on 16 vCPUs (Intel Xeon).", "Our DFT code, r²SCAN single point with band energies (24 atoms, 54 k-points, bands at 4 k-points): 32 s on 4 vCPUs (Intel Xeon).", "Our DFT code, r²SCAN DFPT Γ-point phonons, permittivity and Born charges with their ground state (24 atoms, 24 k-points, further k-points of its own for the field's response): 59 s on 16 vCPUs (AMD EPYC).", "pydefect, finite-size charge corrections, 29 runs: 2 to 4 s each on 4 vCPUs, summing to 65 s.", "Our DFT code, r²SCAN single point, 7 runs (48 atoms, 1 k-point): from 16 s to 72 s (both of those: charged cell) on 4 vCPUs (Intel Xeon), summing to 3.8 min.", "Our DFT code, r²SCAN single point with band energies (24 atoms, 54 k-points, bands at 12 k-points): 71 s on 4 vCPUs (Intel Xeon).", "Its runs, timed or not, include those on the perfect crystal, and any on an element, but not those behind its hull of competing phases."]}}